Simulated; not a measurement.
{"series": "TaH3(Cp)* → TaH2(Cp)* + H* (Cp is cyclopentadienyl, C5H5), on the clean faces of conductors", "what_changes": "the face", "about": "These values are gathered from the members' own records, and the series may have further members that aren't given here. A pair of members is compared in the methods that have both. The methods disagree on it if two put it in opposite orders, each by more than any stated margin, and it's otherwise too close to tell if one is within that margin. Signs are counted likewise. A percentage is null where the mean size is within the margin. Agreement between methods doesn't show that they're right.", "quantities": [{"quantity": "the reaction's energy, in eV", "methods_and_checks": ["Plane-wave PAW DFT. rev-vdW-DF2 made the structures and vibrations, from starts that learned potentials proposed, and r²SCAN+rVV10, optB88-vdW and RPBE are single points on those structures. optB88-vdW is close kin to rev-vdW-DF2, so their agreement shows little, and RPBE has no dispersion, so it binds large fragments too weakly. A star marks what is adsorbed. Each fragment is alone in its cell on a clean face, where a film that grows is crowded and rough. Energies are electronic, with no zero-point energy unless they say so. Against 9 binding energies of H, O and small molecules on Ru, Rh and Ir, derived from measurements, the mean absolute error was 0.33 eV (29% of the mean size) in rev-vdW-DF2, 0.49 (43%) in r²SCAN+rVV10, 0.33 (29%) in optB88-vdW and 0.29 (25%) in RPBE. In rev-vdW-DF2, all of them were too strong. RPBE's error is mostly that of NH₃ and two alkanes, which it binds too weakly or not at all. In rev-vdW-DF2, 7 differences between them of over 0.2 eV (0.61 on average) were 25% off, and 100% had the right sign. So rev-vdW-DF2 missed our pass mark (0.2 eV and 25%, with differences under 50% off and 85% right in sign). Trends between faces are barely tested. No measured case had a halogen, a precursor or a large ligand, or was on Mo or a compound. In all 26 whole reactions that were checked against tabulated enthalpies (of metal halides, carbonyls and RuO₄), all four methods put the way from the gaseous precursor to the film too far uphill, by a mean 1.6 to 1.9 eV a molecule (47% to 57% of the mean size). Their spread doesn't show this error, and how it's shared among the steps is unknown."], "members": [{"member": "TaSi₂(10-12)", "note": "TaH3(Cp)* moves an atom of the slab by 1.56 Å, so it doesn't simply lie on the face as that was cut. TaH2(Cp)* moves an atom of the slab by 1.53 Å, so it doesn't simply lie on the face as that was cut.", "rev-vdW-DF2": -0.61, "r²SCAN+rVV10": -0.7, "optB88-vdW": -0.62, "RPBE": -0.65}, {"member": "ε-TaN(10-11)", "rev-vdW-DF2": -0.5, "r²SCAN+rVV10": -0.52, "optB88-vdW": -0.51, "RPBE": -0.54}], "agreement": {"margin": 0.05, "all methods but RPBE": {"on_each_member's_sign": {"agree": 2, "disagree": 0}, "on_each_pair's_order": {"agree": 1, "disagree": 0}}, "all methods": {"on_each_member's_sign": {"agree": 2, "disagree": 0}, "on_each_pair's_order": {"agree": 1, "disagree": 0}}, "r²SCAN+rVV10 against rev-vdW-DF2": {"on_each_member's_sign": {"agree": 2, "disagree": 0}, "on_each_pair's_order": {"agree": 1, "disagree": 0}, "mean_difference": -0.055, "mean_absolute_difference_as_percent_of_the_mean_size": 9.9, "mean_absolute_difference_in_changes_between_members_as_percent_of_their_mean_size": 63.6}, "optB88-vdW against rev-vdW-DF2": {"on_each_member's_sign": {"agree": 2, "disagree": 0}, "on_each_pair's_order": {"agree": 1, "disagree": 0}, "mean_difference": -0.01, "mean_absolute_difference_as_percent_of_the_mean_size": 1.8, "mean_absolute_difference_in_changes_between_members_as_percent_of_their_mean_size": 0.0}, "RPBE against rev-vdW-DF2": {"on_each_member's_sign": {"agree": 2, "disagree": 0}, "on_each_pair's_order": {"agree": 1, "disagree": 0}, "mean_difference": -0.04, "mean_absolute_difference_as_percent_of_the_mean_size": 7.2, "mean_absolute_difference_in_changes_between_members_as_percent_of_their_mean_size": 0.0}}}, {"quantity": "the barrier, as the rise from the reactants to the highest of them, the top and the products, in eV", "methods_and_checks": ["Plane-wave PAW DFT. rev-vdW-DF2 made the structures and vibrations, from starts that learned potentials proposed, and r²SCAN+rVV10, optB88-vdW and RPBE are single points on those structures. optB88-vdW is close kin to rev-vdW-DF2, so their agreement shows little, and RPBE has no dispersion, so it binds large fragments too weakly. A star marks what is adsorbed. Each fragment is alone in its cell on a clean face, where a film that grows is crowded and rough. Energies are electronic, with no zero-point energy unless they say so. Against 15 barriers of small molecules on Ru, Rh, Ir and NiAl, derived from measurements (three are those of functionals that match molecular beams, one of them RPBE), the mean absolute error was 0.41 eV (46% of the mean size) in rev-vdW-DF2, 0.50 (55%) in r²SCAN+rVV10, 0.35 (39%) in optB88-vdW and 0.16 (18%) in RPBE. On average rev-vdW-DF2 put the 7 from the gas 0.56 eV (77%) too low, the 5 splittings on the surface 0.29 eV (31%) too low and the 3 recombinations 0.28 eV (22%) too high. In rev-vdW-DF2, 29 differences between them of over 0.2 eV (0.87 on average) were 58% off, and 86% had the right sign. So rev-vdW-DF2 missed our pass mark (0.2 eV and 25%, with differences under 50% off and 85% right in sign). RPBE met it. Trends between faces are barely tested. No measured case had a halogen, a precursor or a large ligand, or was on Mo or a silicide. In all 26 whole reactions that were checked against tabulated enthalpies (of metal halides, carbonyls and RuO₄), all four methods put the way from the gaseous precursor to the film too far uphill, by a mean 1.6 to 1.9 eV a molecule (47% to 57% of the mean size). Their spread doesn't show this error, and how it's shared among the steps is unknown."], "members": [{"member": "TaSi₂(10-12)", "note": "TaH3(Cp)* moves an atom of the slab by 1.56 Å, so it doesn't simply lie on the face as that was cut. TaH2(Cp)* moves an atom of the slab by 1.53 Å, so it doesn't simply lie on the face as that was cut.", "rev-vdW-DF2": 0.31, "r²SCAN+rVV10": 0.37, "optB88-vdW": 0.26, "RPBE": 0.22}, {"member": "ε-TaN(10-11)", "rev-vdW-DF2": 0.59, "r²SCAN+rVV10": 0.66, "optB88-vdW": 0.58, "RPBE": 0.57}], "agreement": {"margin": 0.05, "all methods but RPBE": {"on_each_member's_sign": {"agree": 2, "disagree": 0}, "on_each_pair's_order": {"agree": 1, "disagree": 0}}, "all methods": {"on_each_member's_sign": {"agree": 2, "disagree": 0}, "on_each_pair's_order": {"agree": 1, "disagree": 0}}, "r²SCAN+rVV10 against rev-vdW-DF2": {"on_each_member's_sign": {"agree": 2, "disagree": 0}, "on_each_pair's_order": {"agree": 1, "disagree": 0}, "mean_difference": 0.065, "mean_absolute_difference_as_percent_of_the_mean_size": 14.4, "mean_absolute_difference_in_changes_between_members_as_percent_of_their_mean_size": 3.6}, "optB88-vdW against rev-vdW-DF2": {"on_each_member's_sign": {"agree": 2, "disagree": 0}, "on_each_pair's_order": {"agree": 1, "disagree": 0}, "mean_difference": -0.03, "mean_absolute_difference_as_percent_of_the_mean_size": 6.7, "mean_absolute_difference_in_changes_between_members_as_percent_of_their_mean_size": 14.3}, "RPBE against rev-vdW-DF2": {"on_each_member's_sign": {"agree": 2, "disagree": 0}, "on_each_pair's_order": {"agree": 1, "disagree": 0}, "mean_difference": -0.055, "mean_absolute_difference_as_percent_of_the_mean_size": 12.2, "mean_absolute_difference_in_changes_between_members_as_percent_of_their_mean_size": 25.0}}}]}